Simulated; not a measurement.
{"formula": "BaAl2Te4", "space_group": "P4/nbm", "property": "electronic permittivity and Born charges", "method": {"name": "HSE06 perturbation theory, with the ions held, on the structure from r²SCAN+rVV10", "program": "dft", "known_error": "In our tests of HSE06 on 19 crystals without moments, the electronic permittivity was typically 2% from the measured one, and at worst 35% too low."}, "notes": ["Those differ slightly, which adds to the error of any difference between the runs, and can by itself fail a check.", "The indices and the reflectance, at normal incidence, hold well below the gap and above the vibrations, and the polarisability is by Clausius and Mossotti's relation. A single permittivity is a mean over directions, and the single index and the reflectance follow from the mean electronic permittivity. The principal indices are listed lowest first, and the birefringence is their spread.", "Tensors have x along a and y in the plane of a and b, and a Born tensor is that of the atom at its site's listed position, with a row for each direction of the field. An element's sites are numbered in the structure's order.", "The structure's stability wasn't tested in HSE06.", "The values leave out spin–orbit coupling.", "The remaining notes are on the crystal's structure and ground state.", "The gap in r²SCAN+rVV10 is typically 20 to 30% too narrow, by our tests.", "With spin–orbit coupling a gap in r²SCAN+rVV10 is usually too narrow, so it needn't be nearer the real one than the gap without."], "structure": {"origin_choice": 2, "cell": {"a": 8.551, "c": 6.709}, "sites": [["Ba", "2a", 0.25, 0.25, 0], ["Al", "2c", 0.75, 0.25, 0], ["Al", "2d", 0.75, 0.25, 0.5], ["Te", "8m", 0.0821, 0.9179, 0.2513]], "relaxed_in": "r²SCAN+rVV10", "starting_structure": "a measured one from the Crystallography Open Database"}, "values": {"electronic_permittivity": 6.1, "refractive_index": 2.47, "principal_refractive_indices": [2.396, 2.396, 2.613], "birefringence": 0.217, "reflectance_below_the_gap": 0.179, "electronic_polarisability_Å3_per_formula_unit": 36.9, "electronic_permittivity_tensor": [[5.74, 0, 0], [0, 5.74, 0], [0, 0, 6.83]], "born_charges_e": [{"site": "Ba", "mean": 2.61, "tensor": [[3.02, 0, 0], [0, 3.02, 0], [0, 0, 1.8]]}, {"site": "Al1", "mean": 2.21, "tensor": [[1.92, 0, 0], [0, 1.92, 0], [0, 0, 2.79]]}, {"site": "Al2", "mean": 2.6, "tensor": [[1.93, 0, 0], [0, 1.93, 0], [0, 0, 3.93]]}, {"site": "Te", "mean": -1.86, "tensor": [[-1.72, 0.22, -0.22], [0.22, -1.72, 0.22], [-0.2, 0.2, -2.13]]}]}, "ground_state": {"method": "r²SCAN+rVV10", "program": "dft", "energy_above_hull_meV_per_atom": 0, "magnetic_order": "none"}, "run_times": {"this_property": ["HSE06 single point (14 atoms, 8 k-points): 19 s on 16 vCPUs (AMD EPYC).", "HSE06 DFPT permittivity and Born charges with their ground state (14 atoms, 8 k-points): 7.5 min on 16 vCPUs (AMD EPYC).", "HSE06 DFPT permittivity and Born charges with their ground state (14 atoms, 54 k-points): 19 min on 32 vCPUs (AMD EPYC).", "r²SCAN DFPT permittivity and Born charges with their ground state (14 atoms, 8 k-points): 2.1 min on 4 vCPUs (AMD EPYC).", "r²SCAN DFPT permittivity and Born charges with their ground state (14 atoms, 36 k-points, 36-point k-mesh for the density and further k-points of its own for the field's response): 49 s on 16 vCPUs (AMD EPYC).", "Together these used 13 vCPU-hours."]}}